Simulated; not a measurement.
{"formula": "C14H18N4O4", "space_group": "P2_1/c", "property": "Bader charges", "method": {"name": "r²SCAN+rVV10, with Bader's analysis of the density", "program": "our DFT code", "known_error": "In our tests on over 100 crystals, our DFT code's and VASP's mean charges of an element differed by 0.01 e in the median, and by about 0.3 e at most, in perchlorates, where our DFT code's match a calculation with all the electrons."}, "notes": ["Sites are numbered by element in the order of the structure's list, and are given only where an element's atoms differ by 0.05 e or more.", "A Bader charge is not an oxidation state: in a salt it's usually smaller, and in an alloy it also counts how the atoms share the space.", "Our own script averages the atoms' charges, and gives any maximum of the density on a bond between two like atoms of a non-metal or metalloid to those atoms.", "The remaining notes are on the crystal's structure and ground state.", "In a crystal of molecules, the gap in r²SCAN+rVV10 was typically 35 to 45% narrower than by G₀W₀ in our tests."], "structure": {"cell": {"a": 6.249, "b": 16.688, "c": 6.55, "beta": 101.67}, "sites": [["C", "4e", 0.0234, 0.1377, 0.2372], ["C", "4e", 0.0986, 0.2221, 0.7359], ["C", "4e", 0.125, 0.7083, 0.8198], ["C", "4e", 0.1743, 0.1997, 0.265], ["C", "4e", 0.2213, 0.6254, 0.8506], ["C", "4e", 0.2626, 0.725, 0.3459], ["C", "4e", 0.3907, 0.0205, 0.9648], ["H", "4e", 0.0769, 0.0758, 0.2626], ["H", "4e", 0.1646, 0.0377, 0.6915], ["H", "4e", 0.2125, 0.1724, 0.7553], ["H", "4e", 0.2661, 0.507, 0.5374], ["H", "4e", 0.3134, 0.5463, 0.1966], ["H", "4e", 0.3464, 0.1861, 0.3162], ["H", "4e", 0.4043, 0.084, 1.005], ["H", "4e", 0.4377, 0.7344, 0.3909], ["H", "4e", 0.4294, 0.0453, 0.6619], ["O", "4e", 0.0952, 0.5659, 0.8207], ["O", "4e", 0.4263, 0.6209, 0.9067], ["N", "4e", 0.1928, 0.6496, 0.3178], ["N", "4e", 0.3214, 0.0134, 0.7362]], "relaxed_in": "r²SCAN+rVV10", "starting_structure": "a measured one from the Crystallography Open Database"}, "values": {"mean_charges_e": {"C": 0.44, "H": 0.22, "O": -1.29, "N": -1.25}, "charges_of_unlike_sites_e": {"C1": 0.52, "C2": -0.03, "C3": -0.02, "C4": -0.04, "C5": 1.75, "C6": 0.56, "C7": 0.32, "H1": 0.09, "H2": 0.53, "H3": 0.07, "H4": 0.09, "H5": 0.48, "H6": 0.1, "H7": 0.05, "H8": 0.07, "H9": 0.53, "N1": -1.32, "N2": -1.19}, "mean_basin_volumes_Å3": {"C": 8.8, "H": 4.9, "O": 17.2, "N": 13.6}}, "ground_state": {"method": "r²SCAN+rVV10", "program": "our DFT code", "energy_above_hull_meV_per_atom": 159, "magnetic_order": "none"}, "notes_on_the_results": {"notes": ["The remaining notes are on the crystal's structure and ground state.", "Its volume ends 5% smaller than in the measured structure from which it began. The calculation leaves out thermal and zero-point expansion."]}, "run_times": {"this_property": ["Our DFT code, r²SCAN+rVV10 single point with Bader charges (80 atoms, 64 k-points): 84 s on 16 vCPUs (Intel Xeon)."]}}